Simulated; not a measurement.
{"material": "amorphous SiO₂/largely crystalline HfO₂ with an oxide layer of 75% B and 25% Sn", "family": "dipole layers between amorphous silica and largely crystalline hafnia", "design": {"dopant": "Sn", "codopant": "B", "share": 75}, "added_cations_1e14_per_cm2": {"B": 5.44, "Sn": 1.81}, "method": "Learned potentials made this structure. NEP89 quenched the two films, and PET-MAD relaxed them, and then, with every mass set to 25 u, melted the middle of the stack at 5000 K, held it at 3200 K for 4.5 ps, cooled it to 1400 K in 9 ps and then to 100 K, and relaxed it. r²SCAN at 500 eV (PAW, Γ point, dipole correction) then relaxed it for up to 12 steps, towards 0.12 eV/Å. Atoms tagged 0 stayed where the potentials put them, and those tagged 2 moved as one body. The undoped stacks' and crystalline oxides' values were calculated beforehand in the DFT code, with the same PAW files. A threshold shift is the vacuum step of a blank, which is the same stack with a layer of HfO₂, less this stack's.", "check_against_measurements": "This method missed its check: for six elements, differences between mean shifts were 0.32 V off, where 0.25 was allowed and predicting no change gives 0.44. That supports a large change's direction, and not its size. The other quantities are unchecked. No measured shift was compared for B. No measured shift was compared for Sn.", "limits": "There is no silicon channel, gate metal or fixed charge, and the layer was put at the interface by hand. The potentials have no explicit long-range electrostatics. PET-MAD's energies favour large dipoles more than r²SCAN's do, so it probably exaggerates differences between layers. The slab's free faces can set its gap. The melt's height is fixed by an assumed volume for each oxide, which the added thickness mostly repeats.", "note": "This is one small glass. Its step scatters from glass to glass by 0.6 to 1.2 V, depending on the layer, so only the mean of many is a prediction. A state's shares are as the DFT code divides it among the atoms, and another division would give other shares.", "zero_of_the_shifts": "The blank only adds HfO₂ to HfO₂, which should shift nothing, yet its vacuum step lies 0.26 ± 0.05 V from that of the stack with no layer, for an unknown cause. So the zero of these shifts is unsure by about that much, and those from the blank were mostly more negative than the measured ones. This layer's mean shift is negative from the blank and positive from the stack with no layer, so the calculation doesn't show which way it moves a threshold.", "threshold_shift_of_all_cells_V": {"mean": -0.013, "standard_error": 0.08, "cells": 111, "mean_from_the_stack_with_no_layer": 0.24}, "r2SCAN": {"vacuum_step_hafnia_less_silica_eV": -1.752, "slab_gap_eV": 3.949, "highest_filled_state_shares": {"O": 0.95, "Si": 0.0, "Hf": 0.05, "B": 0.0, "Sn": 0.0}, "lowest_empty_state_shares": {"O": 0.55, "Si": 0.01, "Hf": 0.15, "B": 0.03, "Sn": 0.26}, "threshold_shift_V": -0.144, "largest_force_left_eV_per_angstrom": 0.101, "dopants": {"B": {"effective_coordination_number": 2.98, "oxygen_bond_angstrom": 1.371, "share_of_its_oxygens_on_Si": 0.18, "share_of_its_oxygens_on_Hf": 0.59}, "Sn": {"effective_coordination_number": 4.44, "oxygen_bond_angstrom": 1.984, "share_of_its_oxygens_on_Si": 0.22, "share_of_its_oxygens_on_Hf": 0.44}}, "Si_O_Si_bridges": 44, "oxygens_on_one_Si": 8, "O_O_bonds": 0}, "structure_from_the_learned_potentials": {"cell_angstrom": [10.5, 10.5, 29.0], "elements": "O O O O Si Si O Si Si Si Si O O Si O O O O Si O O O Si O O O Si Si O Si Si Si Si O O O O Si O O O Si O Si O O O O Si O O O O O O Si Si O Si O O O O O Si O O O O Si O O Hf O O O O O O O O O O O O O O Hf O Hf O Hf O O Hf O O O O O Hf Hf O Hf O O O O O Hf O Hf Hf Hf O Hf O Hf O Hf O O O O O O Hf Hf Hf O Hf O O O Hf Hf Hf O O O O Hf Hf O O O O B Sn O O B O B O O O B O Sn B O O O B", "tags": "111001101011111101001001001001000101011101111011100000110100111010100101112111121122211222112212121121212222222112221212121211122212112121121112111111111111111111111", "positions_angstrom": [[1.88, 3.19, 10.466], [9.356, 4.38, 14.853], [1.845, 1.826, 12.758], [1.158, 9.436, 7.355], [10.282, 9.322, 8.162], [7.407, 5.366, 12.345], [4.295, 1.036, 12.714], [3.871, 9.848, 6.67], [1.369, 1.872, 11.219], [7.702, 5.45, 6.621], [3.568, 0.328, 9.534], [4.419, 6.949, 11.107], [0.313, 6.099, 13.486], [9.457, 5.971, 14.36], [4.073, 8.895, 12.924], [10.216, 2.103, 11.287], [6.388, 6.367, 6.422], [1.216, 5.573, 11.134], [8.786, 3.986, 9.014], [4.925, 8.612, 6.5], [10.24, 4.494, 9.391], [4.45, 1.598, 8.991], [5.206, 7.167, 7.183], [8.634, 10.06, 13.687], [5.641, 7.363, 8.748], [8.546, 9.056, 5.582], [3.562, 7.46, 12.399], [4.771, 2.083, 7.478], [7.656, 3.997, 5.887], [1.257, 4.555, 9.928], [1.164, 9.407, 5.744], [3.706, 4.853, 8.078], [9.131, 0.048, 5.985], [4.823, 4.991, 9.301], [3.899, 6.18, 7.142], [7.997, 3.188, 10.156], [9.299, 10.493, 7.614], [8.71, 2.727, 11.528], [8.441, 9.767, 11.083], [3.666, 6.448, 13.649], [9.624, 7.906, 7.701], [9.955, 9.208, 11.195], [2.006, 7.732, 12.104], [7.777, 10.48, 12.379], [4.493, 10.034, 10.592], [0.422, 7.996, 5.336], [2.152, 0.73, 10.298], [6.866, 5.97, 10.895], [5.477, 6.316, 10.029], [3.931, 3.467, 7.246], [6.352, 2.299, 7.346], [4.395, 0.877, 6.435], [0.125, 0.099, 5.278], [2.744, 9.601, 5.485], [6.312, 9.923, 12.539], [3.161, 1.642, 13.686], [9.46, 7.758, 6.065], [10.005, 7.62, 11.487], [7.792, 2.586, 6.692], [8.871, 6.288, 5.845], [8.536, 4.16, 12.294], [7.815, 1.597, 12.245], [8.193, 6.381, 13.383], [8.246, 1.367, 5.702], [4.774, 10.119, 12.171], [8.867, 2.793, 7.903], [0.165, 10.022, 12.461], [2.251, 5.004, 8.777], [7.91, 5.144, 8.227], [0.735, 6.75, 12.084], [3.472, 9.816, 8.258], [0.096, 9.443, 9.733], [3.608, 2.463, 16.369], [7.842, 7.639, 18.348], [1.429, 9.51, 23.719], [8.505, 2.534, 16.087], [10.29, 8.503, 17.715], [3.266, 3.736, 17.822], [8.332, 9.588, 20.008], [6.672, 6.012, 23.722], [5.263, 9.123, 19.143], [6.267, 0.961, 18.854], [1.744, 7.76, 21.902], [9.487, 9.515, 23.67], [9.483, 6.019, 23.677], [7.143, 4.422, 15.674], [0.15, 3.516, 17.611], [5.524, 0.762, 23.291], [4.274, 4.269, 21.709], [8.116, 6.015, 22.2], [3.636, 0.749, 17.578], [3.759, 7.749, 19.439], [4.274, 0.762, 21.704], [6.999, 4.264, 21.906], [7.038, 5.788, 18.601], [6.998, 0.763, 21.906], [2.958, 5.954, 20.084], [4.23, 6.022, 23.667], [8.317, 5.954, 20.13], [5.802, 2.604, 16.565], [5.528, 4.264, 23.294], [4.27, 0.601, 19.506], [6.998, 7.764, 21.909], [4.102, 4.32, 19.466], [1.747, 0.762, 21.902], [9.526, 0.763, 21.716], [9.486, 2.513, 23.671], [6.673, 9.514, 23.722], [1.744, 4.266, 21.896], [2.862, 9.511, 22.186], [4.231, 9.514, 23.659], [9.943, 1.046, 19.78], [10.356, 1.557, 16.359], [0.281, 0.762, 23.297], [9.525, 4.266, 21.717], [5.523, 7.763, 23.295], [2.939, 0.689, 15.022], [0.282, 4.262, 23.298], [9.654, 6.807, 15.704], [0.279, 7.76, 23.3], [3.041, 9.601, 20.11], [1.428, 6.008, 23.72], [8.4, 2.523, 19.986], [1.428, 2.515, 23.713], [5.148, 6.312, 18.856], [3.532, 2.43, 20.075], [7.388, 2.481, 18.108], [2.864, 6.013, 22.189], [8.114, 9.514, 22.198], [4.231, 2.514, 23.658], [9.909, 4.274, 19.464], [6.672, 2.513, 23.718], [0.978, 0.072, 17.359], [4.867, 4.67, 15.965], [8.116, 2.513, 22.197], [9.521, 7.732, 19.542], [2.863, 2.515, 22.184], [6.049, 3.905, 18.952], [0.512, 2.624, 19.932], [9.526, 7.76, 21.716], [0.125, 6.149, 18.94], [0.893, 7.035, 16.684], [2.883, 9.567, 16.294], [4.273, 7.762, 21.706], [0.392, 9.689, 19.549], [6.821, 9.486, 16.495], [8.368, 4.352, 18.087], [0.474, 9.59, 18.184], [5.299, 6.01, 14.57], [1.468, 5.165, 16.398], [6.07, 4.93, 13.133], [5.941, 3.851, 16.042], [10.481, 0.573, 14.676], [9.977, 10.373, 13.632], [2.58, 8.056, 17.845], [4.624, 8.852, 15.845], [9.011, 0.99, 17.945], [8.369, 3.768, 15.522], [6.379, 7.3, 15.599], [7.046, 9.57, 18.444], [1.096, 3.921, 16.711], [1.666, 8.308, 15.431], [1.504, 2.759, 15.996], [3.729, 2.95, 14.406], [5.943, 8.567, 15.968]]}, "structure_after_r2SCAN": {"cell_angstrom": [10.5, 10.5, 29.0], "elements": "O O O O Si Si O Si Si Si Si O O Si O O O O Si O O O Si O O O Si Si O Si Si Si Si O O O O Si O O O Si O Si O O O O Si O O O O O O Si Si O Si O O O O O Si O O O O Si O O Hf O O O O O O O O O O O O O O Hf O Hf O Hf O O Hf O O O O O Hf Hf O Hf O O O O O Hf O Hf Hf Hf O Hf O Hf O Hf O O O O O O Hf Hf Hf O Hf O O O Hf Hf Hf O O O O Hf Hf O O O O B Sn O O B O B O O O B O Sn B O O O B", "tags": "111001101011111101001001001001000101011101111011100000110100111010100101112111121122211222112212121121212222222112221212121211122212112121121112111111111111111111111", "positions_angstrom": [[1.879, 3.167, 10.443], [9.319, 4.338, 14.844], [1.83, 1.814, 12.746], [1.158, 9.436, 7.355], [10.282, 9.322, 8.162], [7.404, 5.342, 12.317], [4.277, 1.0, 12.744], [3.871, 9.848, 6.67], [1.369, 1.853, 11.202], [7.702, 5.45, 6.621], [3.58, 0.322, 9.534], [4.424, 6.925, 11.105], [0.285, 6.083, 13.501], [9.42, 5.93, 14.36], [4.09, 8.858, 12.915], [10.215, 2.073, 11.267], [6.388, 6.367, 6.422], [1.203, 5.524, 11.166], [8.786, 3.986, 9.014], [4.925, 8.612, 6.5], [10.242, 4.481, 9.396], [4.45, 1.598, 8.991], [5.206, 7.167, 7.183], [8.633, 10.064, 13.703], [5.641, 7.363, 8.748], [8.546, 9.056, 5.582], [3.567, 7.427, 12.396], [4.771, 2.083, 7.478], [7.656, 3.997, 5.887], [1.26, 4.542, 9.928], [1.164, 9.407, 5.744], [3.706, 4.853, 8.078], [9.131, 0.048, 5.985], [4.828, 4.982, 9.294], [3.899, 6.18, 7.142], [7.994, 3.176, 10.147], [9.299, 10.493, 7.614], [8.716, 2.709, 11.512], [8.446, 9.741, 11.108], [3.665, 6.417, 13.651], [9.624, 7.906, 7.701], [9.959, 9.182, 11.202], [2.008, 7.692, 12.109], [7.781, 10.472, 12.391], [4.511, 10.036, 10.596], [0.422, 7.996, 5.336], [2.162, 0.709, 10.299], [6.872, 5.961, 10.874], [5.479, 6.308, 10.018], [3.931, 3.467, 7.246], [6.352, 2.299, 7.346], [4.395, 0.877, 6.435], [0.125, 0.099, 5.278], [2.744, 9.601, 5.485], [6.316, 9.924, 12.56], [3.126, 1.601, 13.691], [9.46, 7.758, 6.065], [10.01, 7.592, 11.485], [7.792, 2.586, 6.692], [8.871, 6.288, 5.845], [8.546, 4.148, 12.273], [7.825, 1.587, 12.242], [8.163, 6.352, 13.38], [8.246, 1.367, 5.702], [4.779, 10.098, 12.176], [8.867, 2.793, 7.903], [0.166, 9.981, 12.483], [2.251, 5.004, 8.777], [7.91, 5.144, 8.227], [0.73, 6.72, 12.096], [3.472, 9.816, 8.258], [0.09, 9.435, 9.739], [3.526, 2.42, 16.394], [7.718, 7.605, 18.372], [1.297, 9.474, 23.743], [8.447, 2.485, 16.069], [10.198, 8.43, 17.746], [3.229, 3.71, 17.829], [8.197, 9.552, 20.036], [6.54, 5.975, 23.745], [5.145, 9.089, 19.184], [6.143, 0.923, 18.868], [1.612, 7.723, 21.926], [9.355, 9.478, 23.693], [9.351, 5.983, 23.7], [7.086, 4.354, 15.605], [0.044, 3.458, 17.653], [5.392, 0.726, 23.314], [4.142, 4.233, 21.733], [7.984, 5.979, 22.223], [3.523, 0.715, 17.598], [3.641, 7.708, 19.466], [4.142, 0.726, 21.728], [6.867, 4.228, 21.93], [6.914, 5.742, 18.586], [6.866, 0.727, 21.929], [2.844, 5.919, 20.108], [4.098, 5.986, 23.691], [8.162, 5.905, 20.144], [5.726, 2.584, 16.58], [5.396, 4.227, 23.317], [4.143, 0.57, 19.532], [6.866, 7.728, 21.932], [4.008, 4.287, 19.497], [1.615, 0.726, 21.926], [9.394, 0.727, 21.739], [9.354, 2.477, 23.694], [6.541, 9.478, 23.745], [1.612, 4.23, 21.92], [2.73, 9.475, 22.209], [4.099, 9.478, 23.682], [9.828, 1.011, 19.812], [10.279, 1.514, 16.392], [0.149, 0.725, 23.32], [9.393, 4.23, 21.74], [5.391, 7.727, 23.318], [2.882, 0.634, 15.012], [0.15, 4.226, 23.321], [9.586, 6.759, 15.712], [0.147, 7.724, 23.324], [2.915, 9.568, 20.126], [1.296, 5.972, 23.744], [8.284, 2.485, 20.004], [1.296, 2.479, 23.737], [5.036, 6.268, 18.895], [3.403, 2.397, 20.096], [7.281, 2.438, 18.116], [2.732, 5.977, 22.212], [7.982, 9.477, 22.222], [4.099, 2.478, 23.682], [9.772, 4.227, 19.493], [6.54, 2.477, 23.741], [0.865, 0.014, 17.405], [4.836, 4.671, 15.953], [7.984, 2.477, 22.22], [9.393, 7.681, 19.57], [2.731, 2.479, 22.207], [5.952, 3.861, 18.995], [0.389, 2.584, 19.982], [9.394, 7.724, 21.739], [0.0, 6.093, 19.033], [0.817, 7.014, 16.688], [2.798, 9.536, 16.302], [4.141, 7.726, 21.73], [0.246, 9.63, 19.587], [6.73, 9.453, 16.528], [8.247, 4.308, 18.076], [0.359, 9.53, 18.224], [5.314, 5.97, 14.537], [1.374, 5.125, 16.476], [6.057, 4.895, 13.087], [5.884, 3.817, 16.023], [10.483, 0.548, 14.699], [9.981, 10.351, 13.65], [2.473, 8.027, 17.861], [4.537, 8.787, 15.895], [8.901, 0.958, 17.969], [8.321, 3.714, 15.492], [6.331, 7.273, 15.605], [6.923, 9.532, 18.472], [1.003, 3.878, 16.772], [1.581, 8.282, 15.432], [1.433, 2.72, 16.057], [3.676, 2.905, 14.434], [5.865, 8.525, 15.992]]}, "run_times": ["melt and quench of 2 cells with the learned potential PET-MAD, 64 runs (165 atoms): 3,891 to 7,274 s each on 4 vCPUs (AMD EPYC).", "r²SCAN relaxation, 127 runs (165 atoms): 132 to 909 s each on 16 vCPUs (AMD EPYC, Intel Xeon).", "HSE06 single point, 4 runs (165 atoms): 714 to 772 s each on 16 vCPUs (Intel Xeon)."]}